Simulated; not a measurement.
{"formula": "K4UO5", "space_group": "P-1", "property": "Seebeck coefficient against doping and temperature", "of": {"carriers": "electrons"}, "method": {"name": "Boltzmann equation at a constant relaxation time, on r²SCAN's bands with spin–orbit coupling", "program": "The DFT code and BoltzTraP2 26.3.1", "known_error": "In our only tests with gaps over 1 eV in r²SCAN, on three oxides and TiCoSb, whose gaps reach 2.2 eV, it fell short of all 14 measured coefficients, typically by a third. Our checks add no k-points between the lines that a note describes, so a value can occasionally be off by several times what they show, above all where many bands cross near an edge, as in a supercell."}, "notes": ["Each mass is that of one parabolic band with as many electrons and the same conductivity or Seebeck coefficient.", "The values without an axis are for grains of all orientations side by side. In so low a symmetry the axes are the conductivity's principal ones, which are found anew at each doping and temperature.", "While one sign of carrier conducts, the coefficient depends on how the relaxation time changes with energy, and not on its length. The second set of values has scattering in proportion to the density of states, which in doped crystals missed measurements by more, nearly always falling short, and sometimes had the wrong sign.", "The highest power factor is sought among the dopings of 10¹⁷ to 10²¹ per cm³ that give the coefficient the carriers' own sign, and leave the Fermi level within 0.5 eV of the gap.", "Doping only moves the Fermi level in the static crystal's bands, which is crude at 10²¹ per cm³. Phonon drag and polarons are left out, and whether the crystal can be so doped or so heated isn't calculated.", "The remaining notes are on the crystal's structure and ground state.", "Where empty 5f levels set the gap, that in r²SCAN can be far narrower than a hybrid functional's, and we haven't tested it against measurement.", "With spin–orbit coupling a gap in r²SCAN is usually too narrow, so it needn't be nearer the real one than the gap without."], "caution": "Some of these results are doubtful; see the notes after them.", "structure": {"cell": {"a": 6.451, "b": 6.474, "c": 9.714, "alpha": 108.86, "beta": 101.41, "gamma": 102.36}, "sites": [["K", "1a", 0, 0, 0], ["K", "1f", 0.5, 0, 0.5], ["K", "2i", 0.0008, 0.1979, 0.4031], ["K", "2i", 0.4813, 0.1963, 0.9034], ["K", "2i", 0.4963, 0.6113, 0.6973], ["U", "2i", 0.0055, 0.5949, 0.1963], ["O", "2i", 0.1814, 0.4305, 0.0352], ["O", "2i", 0.198, 0.2554, 0.6931], ["O", "2i", 0.1984, 0.716, 0.8415], ["O", "2i", 0.2068, 0.9077, 0.2362], ["O", "2i", 0.2113, 0.592, 0.3896]], "relaxed_in": "r²SCAN", "starting_structure": "a calculated one from the Materials Project"}, "values": {"net_doping_per_cm3": [1e+18, 1e+19, 1e+20, 1e+21], "seebeck_coefficient_microvolt_per_K": {"300 K": [-745, -546, -347, -134], "600 K": [-758, -559, -360, -151], "900 K": [-768, -570, -371, -164]}, "seebeck_coefficient_with_scattering_by_density_of_states_microvolt_per_K": {"300 K": [-743, -545, -345, -133], "600 K": [-755, -556, -357, -147], "900 K": [-762, -566, -367, -159]}, "seebeck_coefficient_by_axis_microvolt_per_K": {"best conducting": {"300 K": [-744, -545, -346, -132], "600 K": [-753, -555, -355, -145], "900 K": [-762, -564, -365, -157]}, "second": {"300 K": [-747, -549, -349, -138], "600 K": [-766, -567, -368, -161], "900 K": [-778, -580, -381, -175]}, "third": {"300 K": [-745, -546, -347, -135], "600 K": [-763, -565, -366, -158], "900 K": [-774, -578, -379, -174]}}, "conductivity_over_relaxation_time_1e18_per_ohm_m_s": {"300 K": [0.0001, 0.001, 0.0099, 0.083], "600 K": [4.8e-05, 0.00048, 0.0047, 0.04], "900 K": [3e-05, 0.0003, 0.0029, 0.025]}, "conductivity_over_relaxation_time_by_axis_1e18_per_ohm_m_s": {"best conducting": {"300 K": [0.00019, 0.0019, 0.019, 0.16], "600 K": [8.9e-05, 0.00088, 0.0087, 0.073], "900 K": [5.4e-05, 0.00054, 0.0053, 0.045]}, "second": {"300 K": [8.5e-05, 0.00085, 0.0084, 0.07], "600 K": [4.2e-05, 0.00042, 0.0041, 0.036], "900 K": [2.7e-05, 0.00027, 0.0027, 0.024]}, "third": {"300 K": [2.6e-05, 0.00026, 0.0026, 0.022], "600 K": [1.3e-05, 0.00013, 0.0013, 0.011], "900 K": [8.2e-06, 8.2e-05, 0.00081, 0.0071]}}, "undoped_seebeck_coefficient_microvolt_per_K": {"900 K": 1137}, "undoped_seebeck_coefficient_with_scattering_by_density_of_states_microvolt_per_K": {"900 K": 1211}, "undoped_seebeck_coefficient_by_axis_microvolt_per_K": {"best conducting": {"900 K": 1162}, "second": {"900 K": 1100}, "third": {"900 K": 1078}}, "undoped_conductivity_over_relaxation_time_1e18_per_ohm_m_s": {"900 K": 2.7e-06}, "undoped_conductivity_over_relaxation_time_by_axis_1e18_per_ohm_m_s": {"best conducting": {"900 K": 5.3e-06}, "second": {"900 K": 1.8e-06}, "third": {"900 K": 1.1e-06}}, "undoped_carriers_of_each_sign_per_cm3": {"900 K": 5100000000000000.0}, "fermi_level_above_the_conduction_band_bottom_eV": {"300 K": [-0.21, -0.15, -0.09, -0.02], "600 K": [-0.44, -0.32, -0.2, -0.07], "900 K": [-0.67, -0.49, -0.31, -0.12]}, "conductivity_mass_in_electron_masses": {"300 K": [280, 280, 280, 340], "600 K": [590, 590, 600, 700], "900 K": [950, 950, 960, 1100]}, "seebeck_mass_in_electron_masses": {"300 K": [7.0, 7.0, 6.8, 5.2], "600 K": [3.9, 3.9, 3.8, 3.1], "900 K": [2.8, 2.8, 2.8, 2.3]}, "highest_power_factor_over_relaxation_time_1e10_W_per_m_K2_s": {"300 K": 0.19, "600 K": 0.1, "900 K": 0.073}, "doping_at_that_power_factor_per_cm3": {"300 K": 5e+20, "600 K": 6e+20, "900 K": 7e+20}, "seebeck_coefficient_at_that_power_factor_microvolt_per_K": {"300 K": -209, "600 K": -206, "900 K": -204}, "gap_of_these_bands_eV": 2.15}, "ground_state": {"method": "r²SCAN", "program": "dft", "energy_above_hull_meV_per_atom": 0, "magnetic_order": "none"}, "notes_on_the_results": {"notes": ["Those differ slightly, which adds to the error of any difference between the runs, and can by itself fail a check.", "The electrons are so heavy that they may hop rather than move in bands, which the calculation assumes.", "The bands have a gap of 2.15 eV, against a gap of 2.41 eV without spin–orbit coupling. r²SCAN puts empty f bands too low and filled ones too high, so these results would be unreliable if the narrow f bands of U lay near a band edge, which this calculation doesn't tell.", "Within 0.3 eV of their bottom, the conduction bands have minima at the zone-boundary point k = (0.5, −0.5, 0.5) (one valley) and at Γ (one valley, 0.12 eV higher). Here k is in the reciprocal axes of the conventional cell. Valleys with a barrier of under 15 meV between them count as one. Where two bands cross, the interpolation can make the crossing look like a valley.", "The electrons are so heavy that their band is probably the f band of U, so these values are unreliable.", "The sums count the calculated bands' states within 1.2 eV of the band edges, with BoltzTraP2's limit on the Fermi function's argument (fd._FD_XMAX) set to 60. For the second set, our script finds the mean squared velocity at each energy in bins of 0.005 meV, on up to eight randomly shifted k-meshes.", "BoltzTraP2 interpolated the bands from 484 k-points that symmetry leaves distinct, and misses further points near the edges by about 1 meV. The crystal's lattice planes lie up to 8.8 Å apart, so each k-point near a band edge was put on a line of 16 across the zone, at right angles to those planes. As a check, the sums were repeated with lines of half as many, and with a Fourier series that is smoother from one line to the next, each time with other random shifts. That changes the given tables of Seebeck coefficients and conductivities by 1% or less, with a coefficient's size taken as at least 86 μV/K and at most 500.", "The undoped values hang on the gap, and the coefficient above all on the assumption that electrons and holes have the same relaxation time. At 900 K they hold only for a perfect crystal, since a real one's defects can outnumber so few carriers. At 300 and 600 K so few carriers cross the gap that they aren't given.", "The remaining notes are on the crystal's structure and ground state.", "Learned potentials relaxed some other structures of this formula and put them higher, and DFT didn't calculate them, so one may still be lower."]}, "run_times": {"this_property": ["r²SCAN+SOC single point with band energies, 2 runs (20 atoms, 36 k-points): 40 s (bands at 62 k-points) and 55 s (bands at 40 k-points) on 16 vCPUs.", "r²SCAN+SOC single point with band energies, 2 runs (20 atoms, 36 k-points, bands at 214 k-points): 14 to 18 min each on 16 vCPUs (Intel Xeon).", "BoltzTraP2, band interpolation and Boltzmann transport, 3 runs (20 atoms, 17 bands): from 13 s (244 irreducible k-points) to 22 s (484 irreducible k-points) on 4 vCPUs (AMD EPYC), summing to 56 s.", "BoltzTraP2, band interpolation and search for valleys (20 atoms, 17 bands, 62 irreducible k-points): 3 s on 4 vCPUs (AMD EPYC).", "Together these used 9.0 vCPU-hours."]}}